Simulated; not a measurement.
{"material": "amorphous SiO₂/largely crystalline HfO₂ with an oxide layer of 75% Ga and 25% Eu", "family": "dipole layers between amorphous silica and largely crystalline hafnia", "design": {"dopant": "Eu", "codopant": "Ga", "share": 75}, "added_cations_1e14_per_cm2": {"Eu": 1.81, "Ga": 5.44}, "method": "Learned potentials made this structure. NEP89 quenched the two films, and PET-MAD relaxed them, and then, with every mass set to 25 u, melted the middle of the stack at 5000 K, held it at 3200 K for 4.5 ps, cooled it to 1400 K in 9 ps and then to 100 K, and relaxed it. r²SCAN in VASP at 420 eV (PAW, Γ point, dipole correction) then relaxed it for up to 12 steps, towards 0.12 eV/Å. Atoms tagged 0 stayed where the potentials put them, and those tagged 2 moved as one body. A threshold shift is the vacuum step of a blank, which is the same stack with a layer of HfO₂, less this stack's. The learned potential is poor for open 4f shells, so it melted Y in place of Eu, and only the DFT relaxation tells the two apart. There Eu is trivalent, with its 4f electrons held in the core, so their levels are left out of the gap. Our DFT code has no PAW file of Eu, Gd or Yb with 4f in the core, so VASP calculated these cells. The undoped ones are our DFT code's.", "check_against_measurements": "This method missed its check: for six elements, differences between mean shifts were 0.32 V off, where 0.25 was allowed and predicting no change gives 0.44. That supports a large change's direction, and not its size. The other quantities are unchecked. No measured shift was compared for Eu. No measured shift was compared for Ga.", "limits": "There is no silicon channel, gate metal or fixed charge, and the layer was put at the interface by hand. The potentials have no explicit long-range electrostatics. PET-MAD's energies favour large dipoles more than r²SCAN's do, so it probably exaggerates differences between layers. The slab's free faces can set its gap. The melt's height is fixed by an assumed volume for each oxide, which the added thickness mostly repeats.", "note": "This is one small glass. Its step scatters from glass to glass by 0.6 to 1.2 V, depending on the layer, so only the mean of many is a prediction. A state's shares are of its weight inside VASP's PAW spheres, and another division would give other shares.", "zero_of_the_shifts": "The blank only adds HfO₂ to HfO₂, which should shift nothing, yet its vacuum step lies 0.26 ± 0.05 V from that of the stack with no layer, for an unknown cause. So the zero of these shifts is unsure by about that much, and those from the blank were mostly more negative than the measured ones. This layer's mean shift is negative from the blank and positive from the stack with no layer, so the calculation doesn't show which way it moves a threshold.", "threshold_shift_of_all_cells_V": {"mean": -0.096, "standard_error": 0.076, "cells": 128, "mean_from_the_stack_with_no_layer": 0.169}, "r2SCAN": {"vacuum_step_hafnia_less_silica_eV": -1.671, "slab_gap_eV": 3.95, "highest_filled_state_shares": {"O": 0.95, "Si": 0.0, "Hf": 0.01, "Ga": 0.04, "Eu": 0.0}, "lowest_empty_state_shares": {"O": 0.14, "Si": 0.0, "Hf": 0.86, "Ga": 0.0, "Eu": 0.0}, "threshold_shift_V": -0.191, "largest_force_left_eV_per_angstrom": 0.158, "dopants": {"Eu": {"effective_coordination_number": 4.05, "oxygen_bond_angstrom": 2.245, "share_of_its_oxygens_on_Si": 0.33, "share_of_its_oxygens_on_Hf": 0.67}, "Ga": {"effective_coordination_number": 3.94, "oxygen_bond_angstrom": 1.852, "share_of_its_oxygens_on_Si": 0.4, "share_of_its_oxygens_on_Hf": 0.45}}, "Si_O_Si_bridges": 43, "oxygens_on_one_Si": 10, "O_O_bonds": 0}, "structure_from_the_learned_potentials": {"cell_angstrom": [10.5, 10.5, 29.0], "elements": "O O O O Si O Si O O O O O Si O O Si Si Si O Si Si O O O Si O Si O O Si O O O Si O O O O O Si Si O O Si O O O O O Si Si O O O O O O Si Si O Si O O O Si Si O O Si O O Si O Hf Hf O O O O O O O O O O O O Hf O O Hf Hf O O O Hf Hf O O Hf O Hf Hf O Hf Hf Hf Hf O O Hf O Hf O O O O O O O O O O Hf O O O O Hf Hf Hf Hf O O O O Hf O Hf O O Hf O O O Ga O Ga O Ga O Ga O O O Eu O O O O O Ga Eu Ga", "tags": "01001111001000010100011011110001001000001110110010001011111100011010110121211222221112211222122211121112112111222212111121112122211212222221211111111111111111111111", "positions_angstrom": [[7.958, 3.794, 7.8], [6.168, 8.567, 10.225], [5.118, 6.359, 5.5], [9.864, 5.05, 6.249], [2.879, 9.801, 9.62], [0.785, 2.864, 9.899], [3.323, 4.585, 11.051], [6.515, 10.223, 12.31], [9.252, 0.925, 7.951], [0.346, 1.408, 5.818], [4.558, 3.775, 11.748], [6.62, 9.999, 7.814], [1.799, 3.466, 8.762], [5.679, 4.941, 7.589], [5.818, 0.955, 5.641], [0.631, 7.955, 12.227], [1.825, 1.175, 6.496], [6.274, 8.701, 11.849], [1.164, 7.209, 6.707], [4.845, 2.131, 6.191], [5.746, 4.946, 5.956], [6.372, 3.463, 9.836], [6.813, 2.403, 12.172], [1.703, 10.051, 6.501], [0.972, 1.417, 10.627], [4.831, 8.13, 12.517], [7.909, 6.197, 12.116], [6.73, 5.148, 11.714], [5.318, 7.782, 7.829], [0.31, 5.913, 7.281], [3.46, 8.271, 6.155], [1.976, 4.545, 11.897], [8.858, 8.914, 8.98], [5.643, 9.071, 8.763], [3.047, 8.864, 10.893], [2.117, 8.838, 8.58], [7.311, 4.863, 5.491], [4.976, 3.59, 5.44], [1.847, 2.175, 7.784], [2.095, 8.552, 6.981], [9.524, 7.499, 9.65], [0.346, 9.312, 12.964], [7.921, 0.654, 10.365], [9.296, 1.217, 6.322], [0.076, 6.607, 12.871], [3.138, 3.954, 9.551], [4.357, 10.012, 9.081], [9.771, 6.56, 8.306], [8.646, 6.562, 10.673], [6.4, 3.652, 8.272], [5.002, 7.804, 6.229], [8.697, 2.614, 5.746], [0.319, 7.92, 10.603], [8.28, 0.032, 5.772], [10.404, 0.284, 10.151], [8.789, 0.948, 13.029], [3.784, 6.19, 10.898], [9.049, 0.048, 9.319], [7.594, 0.939, 11.964], [2.303, 7.55, 12.737], [6.719, 10.214, 6.176], [3.318, 1.574, 5.918], [5.481, 2.404, 7.702], [0.994, 1.584, 12.202], [2.289, 1.139, 15.58], [8.514, 4.124, 6.303], [2.355, 0.735, 10.058], [6.064, 8.851, 5.552], [6.142, 3.689, 11.4], [3.092, 9.141, 18.518], [1.253, 4.799, 8.013], [3.537, 7.572, 11.649], [6.228, 2.433, 21.737], [6.81, 9.409, 19.583], [7.693, 2.431, 23.129], [8.027, 7.842, 19.49], [8.587, 5.901, 18.269], [0.975, 5.934, 21.74], [0.976, 9.438, 21.737], [0.978, 2.437, 21.746], [8.951, 9.447, 21.539], [3.739, 7.687, 23.496], [8.396, 5.467, 13.472], [5.357, 0.657, 19.971], [9.173, 7.311, 15.975], [6.546, 4.179, 23.559], [3.702, 9.448, 21.54], [9.29, 0.638, 18.219], [0.066, 0.679, 19.886], [3.738, 4.185, 23.506], [5.115, 7.682, 22.03], [7.698, 5.93, 23.128], [5.473, 8.224, 15.941], [1.301, 7.686, 23.549], [8.954, 2.434, 21.547], [5.109, 0.684, 22.029], [4.375, 4.397, 18.042], [10.454, 2.344, 17.904], [2.963, 7.373, 16.392], [10.36, 0.687, 22.031], [5.533, 9.654, 17.974], [4.455, 7.702, 17.816], [1.425, 9.516, 19.553], [6.551, 7.682, 23.555], [1.612, 5.765, 19.548], [3.983, 0.567, 18.338], [7.698, 9.435, 23.126], [1.392, 2.421, 19.323], [6.656, 0.716, 15.543], [2.571, 0.812, 19.753], [2.448, 5.934, 23.126], [6.225, 9.433, 21.74], [2.446, 2.435, 23.134], [8.985, 4.186, 23.503], [0.182, 4.184, 19.809], [1.294, 0.684, 23.558], [8.089, 9.509, 17.525], [3.189, 10.278, 15.43], [0.679, 7.642, 19.939], [5.431, 4.237, 19.906], [8.985, 0.683, 23.504], [2.802, 4.431, 16.76], [2.442, 1.447, 17.263], [6.981, 5.971, 19.541], [6.542, 0.684, 23.555], [3.344, 6.248, 18.729], [3.736, 0.687, 23.502], [1.297, 4.188, 23.561], [10.363, 7.687, 22.027], [6.589, 2.394, 19.472], [9.457, 7.674, 17.824], [10.362, 4.183, 22.035], [0.644, 6.137, 17.787], [8.952, 5.936, 21.543], [8.99, 7.688, 23.496], [3.705, 5.932, 21.543], [2.447, 9.438, 23.124], [3.703, 2.439, 21.548], [5.11, 4.18, 22.034], [7.886, 2.292, 17.688], [6.226, 5.93, 21.744], [9.171, 3.99, 18.017], [5.493, 7.74, 19.867], [0.108, 9.478, 18.026], [0.742, 0.894, 15.102], [9.296, 5.748, 15.013], [0.621, 5.299, 15.034], [1.825, 5.912, 16.3], [2.686, 3.901, 19.3], [6.601, 9.641, 16.311], [8.688, 4.262, 16.076], [0.08, 0.581, 13.397], [7.831, 4.016, 19.559], [2.987, 2.339, 14.75], [5.757, 5.989, 17.926], [7.036, 2.764, 15.591], [5.277, 3.941, 15.997], [7.336, 7.691, 12.498], [3.153, 5.544, 14.295], [5.066, 2.372, 18.125], [7.87, 0.678, 19.63], [1.51, 5.489, 13.366], [3.697, 8.388, 14.661], [3.641, 3.967, 15.11]]}, "structure_after_r2SCAN": {"cell_angstrom": [10.5, 10.5, 29.0], "elements": "O O O O Si O Si O O O O O Si O O Si Si Si O Si Si O O O Si O Si O O Si O O O Si O O O O O Si Si O O Si O O O O O Si Si O O O O O O Si Si O Si O O O Si Si O O Si O O Si O Hf Hf O O O O O O O O O O O O Hf O O Hf Hf O O O Hf Hf O O Hf O Hf Hf O Hf Hf Hf Hf O O Hf O Hf O O O O O O O O O O Hf O O O O Hf Hf Hf Hf O O O O Hf O Hf O O Hf O O O Ga O Ga O Ga O Ga O O O Eu O O O O O Ga Eu Ga", "tags": "01001111001000010100011011110001001000001110110010001011111100011010110121211222221112211222122211121112112111222212111121112122211212222221211111111111111111111111", "positions_angstrom": [[7.958, 3.794, 7.8], [6.153, 8.524, 10.21], [5.118, 6.359, 5.5], [9.864, 5.05, 6.249], [2.875, 9.808, 9.618], [0.773, 2.844, 9.876], [3.291, 4.565, 10.945], [6.414, 10.187, 12.238], [9.252, 0.925, 7.951], [0.346, 1.408, 5.818], [4.464, 3.723, 11.719], [6.62, 9.999, 7.814], [1.799, 3.466, 8.762], [5.679, 4.941, 7.589], [5.818, 0.955, 5.641], [0.6, 7.864, 12.168], [1.825, 1.175, 6.496], [6.217, 8.639, 11.836], [1.164, 7.209, 6.707], [4.845, 2.131, 6.191], [5.746, 4.946, 5.956], [6.366, 3.41, 9.834], [6.704, 2.374, 12.188], [1.703, 10.051, 6.501], [0.936, 1.408, 10.626], [4.78, 8.042, 12.474], [7.809, 6.139, 12.006], [6.538, 5.192, 11.6], [5.318, 7.782, 7.829], [0.31, 5.913, 7.281], [3.46, 8.271, 6.155], [1.848, 4.53, 11.608], [8.858, 8.914, 8.98], [5.643, 9.071, 8.763], [3.046, 8.855, 10.877], [2.117, 8.838, 8.58], [7.311, 4.863, 5.491], [4.976, 3.59, 5.44], [1.847, 2.175, 7.784], [2.095, 8.552, 6.981], [9.478, 7.484, 9.62], [0.392, 9.237, 12.916], [7.882, 0.652, 10.336], [9.296, 1.217, 6.322], [-0.017, 6.552, 12.819], [3.195, 3.902, 9.457], [4.357, 10.012, 9.081], [9.771, 6.56, 8.306], [8.554, 6.545, 10.591], [6.4, 3.652, 8.272], [5.002, 7.804, 6.229], [8.697, 2.614, 5.746], [0.279, 7.868, 10.56], [8.28, 0.032, 5.772], [10.374, 0.268, 10.155], [8.645, 0.897, 13.03], [3.774, 6.15, 10.781], [9.029, 0.043, 9.305], [7.484, 0.902, 11.911], [2.243, 7.422, 12.596], [6.719, 10.214, 6.176], [3.318, 1.574, 5.918], [5.481, 2.404, 7.702], [0.86, 1.584, 12.204], [2.091, 0.959, 15.552], [8.514, 4.124, 6.303], [2.332, 0.724, 10.1], [6.064, 8.851, 5.552], [6.053, 3.673, 11.373], [2.777, 8.625, 18.29], [1.253, 4.799, 8.013], [3.51, 7.512, 11.559], [5.837, 1.915, 21.394], [6.452, 8.911, 19.294], [7.302, 1.913, 22.787], [7.638, 7.314, 19.231], [8.273, 5.385, 18.034], [0.584, 5.416, 21.397], [0.584, 8.92, 21.394], [0.586, 1.919, 21.404], [8.56, 8.929, 21.196], [3.348, 7.169, 23.153], [8.335, 5.232, 13.22], [4.978, 0.13, 19.64], [8.916, 6.854, 15.82], [6.154, 3.661, 23.216], [3.311, 8.93, 21.198], [8.946, 0.137, 17.954], [-0.29, 0.171, 19.59], [3.346, 3.667, 23.164], [4.724, 7.164, 21.688], [7.306, 5.412, 22.786], [5.149, 7.715, 15.701], [0.909, 7.168, 23.206], [8.562, 1.916, 21.205], [4.718, 0.166, 21.686], [4.051, 3.876, 17.753], [10.08, 1.827, 17.639], [2.587, 7.041, 16.134], [9.968, 0.169, 21.689], [5.212, 9.15, 17.688], [4.125, 7.192, 17.588], [1.092, 9.009, 19.261], [6.159, 7.164, 23.212], [1.273, 5.24, 19.262], [3.622, 0.064, 17.974], [7.306, 8.917, 22.783], [1.078, 1.913, 18.988], [6.408, 0.139, 15.24], [2.198, 0.278, 19.404], [2.056, 5.416, 22.783], [5.833, 8.915, 21.398], [2.055, 1.917, 22.791], [8.594, 3.668, 23.16], [-0.182, 3.679, 19.491], [0.902, 0.166, 23.215], [7.786, 8.985, 17.327], [3.108, 10.139, 15.809], [0.214, 7.136, 19.593], [5.054, 3.711, 19.601], [8.593, 0.165, 23.161], [2.571, 4.061, 16.43], [2.108, 1.378, 17.175], [6.641, 5.45, 19.245], [6.151, 0.166, 23.212], [2.983, 5.767, 18.429], [3.344, 0.169, 23.16], [0.906, 3.67, 23.218], [9.971, 7.168, 21.684], [6.234, 1.864, 19.151], [9.167, 7.171, 17.677], [9.97, 3.665, 21.692], [0.329, 5.622, 17.52], [8.561, 5.418, 21.2], [8.598, 7.17, 23.153], [3.314, 5.413, 21.2], [2.055, 8.92, 22.781], [3.311, 1.921, 21.206], [4.718, 3.662, 21.691], [7.554, 1.778, 17.401], [5.835, 5.412, 21.401], [8.823, 3.471, 17.768], [5.115, 7.243, 19.56], [-0.195, 9.009, 17.734], [0.6, 0.574, 15.054], [9.062, 5.302, 14.869], [0.385, 4.853, 14.768], [1.533, 5.521, 16.067], [2.317, 3.448, 19.0], [6.344, 9.094, 16.082], [8.445, 3.771, 15.817], [-0.048, 0.478, 13.321], [7.439, 3.497, 19.256], [2.815, 1.968, 14.535], [5.408, 5.476, 17.65], [6.801, 2.239, 15.167], [5.057, 3.466, 15.714], [7.303, 7.642, 12.479], [2.964, 5.233, 14.018], [4.729, 1.858, 17.82], [7.498, 0.172, 19.346], [1.286, 5.251, 13.163], [3.373, 8.274, 14.565], [3.459, 3.651, 14.79]]}, "run_times": ["melt and quench of 2 cells with the learned potential PET-MAD, 64 runs (164 atoms): 3,142 to 5,667 s each on 4 vCPUs (AMD EPYC).", "r²SCAN relaxation in VASP, 128 runs (164 atoms): 1,102 to 7,473 s each on 16 vCPUs (AMD EPYC, Intel Xeon).", "HSE06 single point in VASP, 4 runs (164 atoms): 1,458 to 1,995 s each on 16 vCPUs (AMD EPYC, Intel Xeon)."]}